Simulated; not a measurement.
{"formula": "Ta2NbIr3", "space_group": "Imma", "property": "optical response and colour of a metal", "method": {"name": "r²SCAN", "program": "dft", "known_error": "In our tests on 21 metals, its reflectance near 633 nm missed the measured one by 4 percentage points in the median, but by 19 to 28 in copper, TiN and AuAl₂, and in an earlier test by 38 in VN."}, "notes": ["The spectrum is that of independent particles, without local fields or spin–orbit coupling. The free electrons' damping isn't calculated, but taken as 0.1 eV. The transitions between bands are smeared by 0.1 eV, and their lifetimes, which would smooth peaks and dips, are left out.", "A reflectance is a flat surface's at normal incidence, and the colour is that of its mirror reflection in daylight. They and ε are means over polarisations. The film is free-standing and has that mean ε, and the sunlight is AM1.5G. The sphere is far smaller than the wavelength, and a value for a range is a mean over photon energy. The dip is the lowest clear local minimum from 390 to 750 nm, and its place is only rough.", "The lowest plasmon is taken as the first energy at which ε₁ rises through zero with an ε₂ under 2, or under 5 if that zero is sharp. The strongest peak of energy loss can lie far higher. Over 8 eV ε₁ often grazes zero, so the plasmon can be many eV wide, and another zero could have counted. Its energy hasn't been tested against measurement."], "structure": {"cell": {"a": 4.143, "b": 7.573, "c": 12.187}, "sites": [["Ta", "4e", 0, 0.25, 0.1547], ["Ta", "4e", 0, 0.25, 0.5212], ["Nb", "4e", 0, 0.25, 0.8243], ["Ir", "4a", 0, 0, 0], ["Ir", "8h", 0, 0.0236, 0.3338]], "relaxed_in": "r²SCAN", "starting_structure": "a calculated one from the Alexandria database"}, "values": {"unscreened_plasma_energy_of_free_electrons_eV": 3.89, "least_unscreened_plasma_energy_over_polarisations_eV": 3.04, "polarisation_of_plasmon_and_onset": "along a", "lowest_plasmon_eV": 14.51, "interband_onset_eV": null, "reflectance_percent": {"450 nm": 56, "550 nm": 51, "633 nm": 52, "650 nm": 53}, "permittivity_at_633_nm": {"ε1": 5.9, "ε2": 23}, "dip_in_reflectance": {"wavelength_nm": 550, "reflectance_percent": 51}, "interband_ε2": {"0.5 eV": 81, "0.75 eV": 56, "1 eV": 39, "1.25 eV": 33, "1.5 eV": 30, "2 eV": 22, "3 eV": 26, "5 eV": 16}, "colour_CIELAB": {"L*": 77, "a*": 2, "b*": -4, "C*": 4}, "sunlight_absorbed_by_an_opaque_piece_percent": 41, "daylight_through_a_10_nm_film_percent": 18, "width_of_hyperbolic_range_eV": 0.0, "absorption_of_a_small_sphere_in_water_um2_per_um3": {"400 to 700 nm": 8.9, "700 to 1350 nm": 4.3}, "mean_interband_ε2_from_800_to_2500_nm": 44}, "ground_state": {"method": "r²SCAN", "program": "dft", "energy_above_hull_meV_per_atom": 0, "magnetic_order": "none"}, "notes_on_the_results": {"notes": ["The free electrons' plasma energy is 3.89 eV (4.8 along a, 3.0 along b and 3.7 along c). The plasmon is given for light polarised along a, where the crystal conducts best. That polarisation's ε₁ first rises through zero at 1.54 eV, but with an ε₂ of 27 that is too damped to count as a plasmon. The lowest zero that is sharp, or has little loss, is the plasmon at 14.51 eV.", "Up to 8 eV, the mean ε₂ of the transitions between bands has a local peak of 29 at 2.8 eV. For light polarised along a, the ε₂ of the transitions between bands is already over 1 at 0.3 eV, the lowest energy that is looked at, so no onset is given. A clear window, in which it stays under 1 just above the plasmon, is looked for only where the plasmon lies under 5 eV.", "At 633 nm, depending on the polarisation, it reflects 51% along a, 52% along b and 54% along c, a contrast of 3 points.", "The absorption of a small sphere of it in water has no strong, clear peak between 0.5 and 5 eV, but rises to 34 μm² per μm³ by 5 eV. The sphere's plasmon needs ε₁ near −3.5 and a small ε₂.", "From 2.93 eV to 4.98 eV, ε₁ is negative for one polarisation and positive for another, and that is the widest of several such stretches. But to count as hyperbolic it has to be larger in size than ε₂ in both, and no such range is 0.05 eV wide. Within that stretch it comes nearest at 3.56 eV, where ε is −6.3 + 21i along a, 5.4 + 18i along b and −2.0 + 21i along c."]}, "run_times": {"this_property": ["r²SCAN single point with independent-particle optics (12 atoms, 324 k-points, 162-point k-mesh for the optics, 210 bands, k·p interpolation between the k-points): 3.6 min on 4 vCPUs (AMD EPYC)."]}}